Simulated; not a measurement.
{"formula": "AgBr", "space_group": "Fm-3m", "property": "a first look at the phonon spectrum and its stability", "method": {"name": "harmonic phonons in a learned potential, starting from the crystal as relaxed in r²SCAN", "program": "the learned potential PET-OMAD", "settings": {"potential": "PET-OMAD"}, "run_in": "PET-OMAD", "by_quantity": ["standard entropy: PET-OMAD, harmonic, on a structure that the potential relaxed and DFT didn't, at 298 K", "heat capacity: PET-OMAD, harmonic, at constant volume, on a structure that the potential relaxed and DFT didn't, at 298 K", "highest phonon at Γ without LO–TO splitting: PET-OMAD, harmonic, on a structure that the potential relaxed and DFT didn't"], "in_general": "The potential, and not DFT, relaxes the crystal. Force constants come from moving each atom in a supercell. A potential has no electric fields or spins, so the LO–TO splitting is missing. In PET-MAD, 14 of 217 non-magnetic crystals known at room temperature have imaginary modes, and nine in ten of the stable ones' entropies lie within 8% of measured ones (CRC Handbook; Robie and Hemingway, 1995). The potential gives the forces, and no DFT is run. Our own scripts relax the crystal, and find the force constants and frequencies at the calculated wavevectors. phonopy interpolates, and the scripts sum over its modes."}, "notes": ["Dispersion: every mode's frequency in cm⁻¹ along three lines from Γ, in the reciprocal axes of the conventional cell, up to the wave that doubles the primitive cell. A point with * is interpolated."], "structure": {"cell": {"a": 5.785}, "sites": [["Ag", "4a", 0, 0, 0], ["Br", "4b", 0.5, 0.5, 0.5]], "relaxed_in": "r²SCAN", "starting_structure": "a measured one from the Crystallography Open Database"}, "values": {"has_no_imaginary_phonon_by_a_learned_potential": true, "lowest_optical_phonon_at_Γ_(negative_if_imaginary)_by_a_learned_potential_in_cm⁻¹": 89, "highest_phonon_at_Γ_without_the_LO_shift_by_a_learned_potential_in_cm⁻¹": 89, "lowest_phonon_among_the_waves_that_double_the_cell_(negative_if_imaginary)_by_a_learned_potential_in_cm⁻¹": 25, "most_imaginary_phonon_(negative_or_0_if_there_is_none)_by_a_learned_potential_in_cm⁻¹": 0, "top_of_the_phonon_spectrum_by_a_learned_potential_in_cm⁻¹": 135, "mean_phonon_frequency_by_a_learned_potential_in_cm⁻¹": 76, "ratio_of_the_lowest_phonon_gap's_upper_edge_to_its_lower_(1_if_there_is_no_gap)_by_a_learned_potential": 1, "zero-point_energy_by_a_learned_potential_in_meV_per_atom": 14.1, "vibrational_entropy_at_298_K_by_a_learned_potential_in_J/(K·mol_of_atoms)": 53.3, "harmonic_heat_capacity_at_298_K_by_a_learned_potential_in_J/(K·mol_of_atoms)": 24.6}, "notes_on_the_results": {"notes": ["Harmonic phonons in the learned potential PET-OMAD, which learned PBEsol, from moving each atom in a supercell at least 16 Å across. The potential itself relaxed the crystal, to 22.86 Å³ per atom, and every value here is for that structure, which DFT didn't relax. The potential has no electric fields, so a polar insulator's LO–TO splitting is missing, and the top of its spectrum may be too low.", "Stability: no mode is imaginary at the wavevectors that were calculated, and the interpolation finds none between them, though it can miss a weak instability to a uniform strain.", "At Γ the optical modes are at 89 (×3) cm⁻¹. The whole spectrum's top is 135 cm⁻¹.", "On the zone's boundary, where a wave doubles the cell, the lowest mode at each point is 25 cm⁻¹ at X and 43 cm⁻¹ at L. The softest has 72% of its kinetic energy on Ag and 28% on Br, and moves the atoms mostly across the wavevector. Ag moves furthest.", "The spectrum has no gap wider than 6 cm⁻¹.", "The mean frequency is 76 cm⁻¹. By element it is 65 for Ag and 87 for Br. At 298 K the root-mean-square displacement along one axis is 0.184 Å for Ag and 0.174 Å for Br.", "The zero-point energy is 14.1 meV per atom, and the vibrational free energy, with it, is −86 meV per atom at 298 K, −283 at 600 K and −604 at 1000 K. At 298 K the entropy is 53.3 and the heat capacity at constant volume 24.6 J/(K·mol of atoms), which is 99% of 3R. These leave out anharmonicity, thermal expansion and any part of the electrons or spins.", "Along (ζ, 0, 0), ζ = 0: 0 (×3), 90 (×3); ζ = 1/4*: 13 (×2), 48, 94 (×2), 99; ζ = 1/2: 20 (×2), 81, 101 (×2), 107; ζ = 3/4*: 24 (×2), 64, 109 (×2), 125; ζ = 1: 25 (×2), 37, 112 (×2), 135.", "Along (ζ, ζ, 0), ζ = 0: as above; ζ = 1/4*: 20, 29, 59, 76, 97, 117; ζ = 1/2: 29, 43, 68, 85, 113, 118; ζ = 3/4*: 32, 37, 61, 97, 117, 128; ζ = 1: 25 (×2), 37, 112 (×2), 135.", "Along (ζ, ζ, ζ), ζ = 0: as above; ζ = 1/8*: 17 (×2), 38, 87 (×2), 108; ζ = 1/4: 32 (×2), 67, 78 (×2), 130; ζ = 3/8*: 41 (×2), 69 (×2), 85, 134; ζ = 1/2: 43 (×2), 66 (×2), 93, 129."]}, "run_times": {"this_calculation": ["The learned potential PET-OMAD, relaxation, and finite-displacement phonons in a supercell (128 atoms, 12 displacements): 13 s on 4 vCPUs (AMD EPYC).", "phonopy, phonon spectrum and thermal properties from given force constants (2 atoms): 2 s on 4 vCPUs (AMD EPYC).", "phonopy, phonon dispersion from given force constants (2 atoms): 2 s on 4 vCPUs (AMD EPYC).", "Together these used 68 vCPU-seconds."]}}